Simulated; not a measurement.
{"step": "CH3O* → CH3* + O*", "face": "Ir(100)", "about": "Part of a network of reactions for the thermal atomic layer deposition of Ir on itself. The slab was cut from the crystal at rev-vdW-DF2's lattice (a = 3.859 Å), and is 7.7 Å thick, with its lowest 60% of atoms held. In rev-vdW-DF2 its surface energy is 22% above that of the lowest face that was tried, (111). In rev-vdW-DF2's tests of this slab with Cl, CO and an adatom, a finer k-mesh than the energies' moved an energy of adsorption by up to 0.009 eV (0.5%), a wider cell (where the site was the same) by 0.02 eV (0.9%), and more held layers by 0.06 eV (3.3%), where the percentages are of those energies' mean size. This face is as it was cut. A real clean Ir(100) takes on a denser, nearly hexagonal top layer, which many adsorbates undo, and which wasn't calculated.", "method": "Plane-wave PAW DFT in our DFT code. rev-vdW-DF2 made the structures and vibrations, from starts that learned potentials proposed, and r²SCAN+rVV10, optB88-vdW and RPBE are single points on those structures. optB88-vdW is close kin to rev-vdW-DF2, so their agreement shows little, and RPBE has no dispersion, so it binds large fragments too weakly. A star marks what is adsorbed. Each fragment is alone in its cell on a clean face, where a film that grows is crowded and rough. Energies are electronic, with no zero-point energy unless they say so. The slab is Ir80, with its lowest 48 atoms held, in a cell of 1.19 nm² by 25 Å, with a dipole correction. Its k-mesh is 2×2 shifted for structures and 3×3 shifted for energies, which are extrapolated from a Gaussian smearing of 0.2 eV. Each energy had a search for lower electronic states. rev-vdW-DF2's also tested for a magnet, and the other methods have spin only where it found one. Wavenumbers are with the slab held still, so by the reduced mass the stretch of a bond to one of its atoms is too low, by up to about half where that atom is much the lighter. Reactants and products are each at their lowest found, and apart, from runs that aren't among those timed here. Atoms count as bonded within 1.22 times the sum of their covalent radii plus 0.1 Å, and hollows of different stacking aren't told apart.", "search": "The learned potential PET-MAD began 18 scans and 40 guesses with the bonds half made, and refined the lowest, which it also tried at 24 other places. Another learned potential climbed from 32 copies of the lowest tops. DFT tried 3 of the lowest paths, and a lower one may exist. Moves between sites and conformers are taken to be faster than the step. One calculator jumped between all these structures, which is the likely cause of any warning on its trajectory's energy.", "known_errors": ["Against 15 barriers of small molecules on Ru, Rh, Ir and NiAl, derived from measurements (three are those of functionals that match molecular beams, one of them RPBE), the mean absolute error was 0.41 eV (46% of the mean size) in rev-vdW-DF2, 0.50 (55%) in r²SCAN+rVV10, 0.35 (39%) in optB88-vdW and 0.16 (18%) in RPBE. On average rev-vdW-DF2 put the 7 from the gas 0.56 eV (77%) too low, the 5 splittings on the surface 0.29 eV (31%) too low and the 3 recombinations 0.28 eV (22%) too high. In rev-vdW-DF2, 29 differences between them of over 0.2 eV (0.87 on average) were 58% off, and 86% had the right sign. So rev-vdW-DF2 missed our pass mark (0.2 eV and 25%, with differences under 50% off and 85% right in sign). RPBE met it. Trends between faces are barely tested. No measured case had a halogen, a precursor or a large ligand, or was on Mo or a silicide.", "A random 162 steps were searched again on PET-MAD alone, about three times as hard and from another seed. In rev-vdW-DF2 its top was over 0.1 eV lower (about 14% of a typical barrier) in 24, and that much higher in 11. Only 10 of the lower ones were converged saddles that lead to the products, and those were at most 0.5 eV lower.", "As a test of the program alone, VASP made r²SCAN+rVV10 single points on the same structures for 1099 steps of smaller fragments without spin. Its barriers differed from our DFT code's by a mean 0.004 eV (0.6% of their mean size), and by at most 0.03."], "outcome": "The top is a saddle that was converged on DFT's forces, with a negative curvature along its mode. DFT relaxations from its two sides gave the structures before and after it. Those could stop at 0.05 eV/Å, so either may be a shelf and no true minimum.", "reaction_energy_eV": {"rev-vdW-DF2": -0.19, "r²SCAN+rVV10": -0.26, "optB88-vdW": -0.12, "RPBE": -0.1, "range": "0.16 eV, 96% of their mean size (0.14 eV without RPBE)", "signs": "agree"}, "in_rev-vdW-DF2": {"apart": {"CH3O*": "O to 2 Ir", "CH3*": "C to 2 Ir; H to 1 Ir", "O*": "O to 2 Ir"}, "along_the_path": {"before": {"eV_against_the_top_on_the_structures_mesh": -1.7, "parting_C1–O5_Å": 1.43, "bonded": "O to 2 Ir"}, "top": {"eV_against_the_top_on_the_structures_mesh": 0.0, "parting_C1–O5_Å": 1.88, "bonded": "C to 1 Ir; O to 2 Ir"}, "after": {"eV_against_the_top_on_the_structures_mesh": -1.65, "parting_C1–O5_Å": 2.84, "bonded": "C to 2 Ir; H to 1 Ir; O to 2 Ir"}}, "at_the_top": {"bonds_to_the_slab_Å": {"C1–Ir(s)": [2.47], "O5–Ir(s)": [1.98, 2.02]}, "own_bonds_Å": {"C1–H2": 1.09, "C1–H3": 1.1, "C1–H4": 1.09}, "bader_charge_e": -0.46, "bader_charges_e": {"C1": 0.03, "H2": 0.08, "H3": 0.08, "H4": 0.09, "O5": -0.74}, "work_function_eV": {"clean": 5.81, "with_it": 5.32}, "d_band_centre_of_the_bonded_atoms_when_clean_eV": -2.02, "largest_move_of_a_slab_atom_Å": 0.19, "wavenumbers_cm-1": "631i 90 153 173 230 324 435 729 844 1136 1355 1369 2912 3066 3148", "structure_Å": "C1 0.00 0.00 2.54; H2 0.68 -0.83 2.73; H3 -1.03 -0.33 2.31; H4 0.03 0.83 3.24; O5 1.22 0.93 1.45; Ir(s) -0.29 0.59 0.15; Ir(s) 2.63 0.56 0.10"}}, "run_times": ["a search for a fragment's poses with the learned potential PET-MAD (85 atoms): 206 s on 16 vCPUs (AMD EPYC).", "a search for a step's saddles with the learned potential PET-MAD (85 atoms): 3,430 s on 16 vCPUs (Intel Xeon).", "rev-vdW-DF2 search for a saddle and its ends in our DFT code, with the learned potential PET-MAD choosing the steps, 2 runs (85 atoms): 565 to 8,342 s each on 16 vCPUs (AMD EPYC, Intel Xeon).", "rev-vdW-DF2 relaxation of a slab in our DFT code (80 atoms): 58 s on 16 vCPUs (Intel Xeon).", "rev-vdW-DF2 single point on a slab in our DFT code, with a search for lower electronic states, 3 runs (80 to 85 atoms): 29 to 641 s each on 16 vCPUs (AMD EPYC).", "r²SCAN+rVV10 single point on a slab in our DFT code, with a search for lower electronic states, 2 runs (80 to 85 atoms): 193 to 301 s each on 16 vCPUs (AMD EPYC).", "optB88-vdW single point on a slab in our DFT code, with a search for lower electronic states, 2 runs (80 to 85 atoms): 49 to 90 s each on 16 vCPUs (AMD EPYC).", "RPBE single point on a slab in our DFT code, with a search for lower electronic states, 2 runs (80 to 85 atoms): 56 to 223 s each on 16 vCPUs (AMD EPYC, Intel Xeon).", "searches for saddles and their ends with a learned potential, and not DFT (85 atoms): 23 s on one shared H100.", "rev-vdW-DF2 force constants of an adsorbate by finite differences in our DFT code (85 atoms): 587 s on 16 vCPUs (AMD EPYC)."]}